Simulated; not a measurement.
{"formula": "AgSbSe2", "space_group": "C2/c", "property": "band gap under pressure", "method": {"name": "r²SCAN, from cells of slightly less and more volume with the shape and atoms relaxed, at 0 K", "program": "dft", "known_error": "In our tests of r²SCAN on nine mostly stiff crystals without moments, the gap's dE/d ln V was on average 1.0 eV from the measured one and its dE/dP 7 meV per GPa, though a soft crystal's error per GPa can be many times that."}, "notes": ["The slopes leave out spin–orbit coupling, which can change them.", "The remaining notes are on the crystal's structure and ground state.", "r²SCAN puts Cu's and Ag's filled d levels too high, so such a compound's gap is typically 0.6 to 1.1 eV too narrow, and can close."], "caution": "Some of these results are doubtful; see the notes after them.", "structure": {"cell": {"a": 8.189, "b": 8.322, "c": 7.067, "beta": 124.55}, "sites": [["Ag", "4e", 0, 0.1171, 0.25], ["Sb", "4e", 0, 0.6097, 0.25], ["Se", "8f", 0.236, 0.3978, 0.2499]], "relaxed_in": "r²SCAN", "starting_structure": "a calculated one from the Alexandria database"}, "values": {"gap_slope_with_pressure_meV_per_GPa": null, "gap_slope_with_log_volume_eV": null, "least_direct_gap_slope_with_log_volume_eV": 7.42, "hydrostatic_bulk_modulus_GPa": 35.4}, "ground_state": {"method": "r²SCAN", "program": "dft", "energy_above_hull_meV_per_atom": 30, "band_gap_eV": 0.18, "band_gap_with_spin_orbit_eV": 0.15, "magnetic_order": "none"}, "notes_on_the_results": {"notes": ["With 1% less and more volume (steps of 0.01 in ln V), and the shape and atoms relaxed, the pressure changes by +0.36 and −0.34 GPa, which is a bulk modulus of 35.4 GPa. Each 1% of volume changes a by 0.23%, b by 0.51% and c by 0.23%, and the angles too.", "The r²SCAN gap changes by −76 meV when squeezed and by +33 meV when stretched. Those make no single slope. The squeezed side alone gives a dE/d ln V of 7.55 eV and the stretched side 3.26, and neither counts as a result.", "The least direct gap changes by −76 meV when squeezed and by +73 meV when stretched, so its dE/d ln V is 7.42 eV and its dE/dP is −209.6 meV per GPa.", "The remaining notes are on the crystal's structure and ground state.", "The crystal lies 30 meV per atom above another structure of this formula, one built by analogy in space group C2/c too but with its atoms arranged differently."]}, "run_times": {"this_property": ["r²SCAN relaxation in a fixed cell, 9 runs (8 atoms, 200 k-points): from 7 s (1 step) to 31 s (6 steps) on 16 vCPUs (Intel Xeon), summing to 3.0 min.", "r²SCAN single point with band energies, 3 runs (8 atoms, 128 k-points, bands at 175 k-points): 12 to 20 s each on 16 vCPUs (Intel Xeon), summing to 49 s.", "Together these used 62 vCPU-minutes."]}}